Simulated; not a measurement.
{"formula": "V2WIr5", "space_group": "Pbam", "property": "plasma frequency and Fermi velocity", "method": {"name": "r²SCAN", "program": "The DFT code and BoltzTraP2 26.3.1", "known_error": "In our tests on 28 metals, its plasma frequencies missed the measured ones by 13% in the median and were mostly too high, most of all in the magnets Fe and FeSn, at 1.7 and 2.6 times the measured."}, "notes": ["BoltzTraP2 interpolated the bands from 1095 irreducible k-points. The sums over the Fermi surface are at 300 K, without spin–orbit coupling. The plasma frequency is Drude's, unscreened. All electrons are taken to have one mean free path λ, which isn't calculated. Correlations that make electrons heavier are left out."], "values": {"plasma_frequency_eV": 4.43, "rms_fermi_velocity_1e5_m_per_s": 4.36, "resistivity_times_mean_free_path_1e-16_ohm_m2": 12.2, "lowest_plasma_frequency_eV": 3.5, "highest_plasma_frequency_eV": 5.37, "resistivity_times_mean_free_path_along_best_axis_1e-16_ohm_m2": 8.08, "resistivity_times_mean_free_path_along_worst_axis_1e-16_ohm_m2": 20.3}, "structure": {"cell": {"a": 5.423, "b": 10.851, "c": 3.829}, "sites": [["V", "4g", 0.2378, 0.3716, 0], ["W", "2b", 0, 0, 0.5], ["Ir", "2d", 0, 0.5, 0.5], ["Ir", "4g", 0.2458, 0.1244, 0], ["Ir", "4h", 0.0069, 0.7507, 0.5]], "relaxed_in": "r²SCAN", "starting_structure": "a calculated one from the Alexandria database"}, "ground_state": {"method": "r²SCAN", "program": "dft", "energy_above_hull_meV_per_atom": 61, "magnetic_order": "none"}, "notes_on_the_results": {"notes": ["The plasma frequency is 5.37 eV along c, 4.22 along a and 3.50 along b, with a root mean square of 4.43. On their own k-mesh, these sums have 0.56 states per eV and atom at the Fermi level.", "The resistivity times λ is 8.08 × 10⁻¹⁶ Ω m² along c, 13.6 along a and 20.3 along b, with a harmonic mean of 12.2."]}, "run_times": {"this_property": ["r²SCAN single point with band energies, 8 runs (16 atoms, 210 k-points): from 12 s (bands at 70 k-points) to 58 s (bands at 320 k-points) on 16 vCPUs, summing to 4.2 min.", "BoltzTraP2, band interpolation and Boltzmann transport, 4 runs (16 atoms): from 2 s (14 bands, 70 irreducible k-points) to 8 s (15 bands, 1,095 irreducible k-points) on 4 vCPUs (AMD EPYC), summing to 17 s.", "Together these used 68 vCPU-minutes."]}}